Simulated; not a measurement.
{"formula": "Na5Nd4Ge4O16F", "space_group": "I-4", "property": "infrared spectrum", "method": {"name": "r²SCAN, from the harmonic vibrations at Γ and the Born charges", "program": "our DFT code", "known_error": "In our tests of r²SCAN on 200 measured infrared and Raman lines of 41 crystals, half of the frequencies were within 1.6% and nine in ten within 7%, soft ones worst, but no intensity was compared with a measurement; none of those tests used our PAW files with 4f in the core."}, "notes": ["By symmetry, the optical modes are 21A, seen in Raman spectra alone; and 22B + 22E, seen in both Raman and infrared spectra.", "Only a few kinds of bond are examined in naming a mode's motion, so it may also stretch others.", "The lines are at their harmonic, transverse frequencies. Stability away from Γ wasn't calculated. Intensities are areas, averaged over directions and for a mole of the formula as it's written. A relative one has the largest as 100, and is null where symmetry forbids the line. Brackets give the direction of the field that is absorbed. Only the main shares of the kinetic energy are given.", "The remaining notes are on the crystal's structure and ground state.", "Nd is calculated as trivalent, with its 4f electrons held in the core, so their moment and levels are left out. Its PAW file is pslibrary's, regenerated with an added f projector that was set by agreement with VASP.", "The gap in r²SCAN is usually too narrow, but the 4f levels that are left out, above all Pr's and Tb's, can really lie inside a wide gap, and make the real one narrower still."], "caution": "Some of these results are doubtful; see the notes after them.", "values": {"infrared_active_lines": 44, "strongest_line_cm-1": 748, "its_intensity_km_per_mol": 2902, "total_intensity_km_per_mol": 16315, "highest_polar_longitudinal_frequency_cm-1": 838, "lines": [{"frequency_cm-1": 51, "symmetry": "B (∥ c)", "relative_intensity": 3, "raman_active": true, "kinetic_energy": "Na 55%, O 16%"}, {"frequency_cm-1": 77, "symmetry": "E (⊥ c)", "relative_intensity": 2, "raman_active": true, "kinetic_energy": "Nd 50%, O 31%"}, {"frequency_cm-1": 93, "symmetry": "A", "relative_intensity": null, "raman_active": true, "kinetic_energy": "Nd 54%, Ge 25%, O 17%"}, {"frequency_cm-1": 102, "symmetry": "B (∥ c)", "relative_intensity": 2, "raman_active": true, "kinetic_energy": "Nd 44%, Na 32%"}, {"frequency_cm-1": 105, "symmetry": "E (⊥ c)", "relative_intensity": 0, "raman_active": true, "kinetic_energy": "Na 38%, Ge 23%, Nd 22%"}, {"frequency_cm-1": 107, "symmetry": "B (∥ c)", "relative_intensity": 5, "raman_active": true, "kinetic_energy": "Na 75%"}, {"frequency_cm-1": 108, "symmetry": "A", "relative_intensity": null, "raman_active": true, "kinetic_energy": "Nd 82%, O 16%"}, {"frequency_cm-1": 122, "symmetry": "A", "relative_intensity": null, "raman_active": true, "kinetic_energy": "O 69%, Nd 20%"}, {"frequency_cm-1": 126, "symmetry": "E (⊥ c)", "relative_intensity": 1, "raman_active": true, "kinetic_energy": "Na 78%"}, {"frequency_cm-1": 133, "symmetry": "B (∥ c)", "relative_intensity": 0, "raman_active": true, "kinetic_energy": "Na 47%, Nd 30%"}, {"frequency_cm-1": 137, "symmetry": "E (⊥ c)", "relative_intensity": 13, "raman_active": true, "kinetic_energy": "Na 45%, O 29%, Nd 21%"}, {"frequency_cm-1": 138, "symmetry": "A", "relative_intensity": null, "raman_active": true, "kinetic_energy": "Nd 34%, O 27%, Ge 21%"}, {"frequency_cm-1": 144, "symmetry": "E (⊥ c)", "relative_intensity": 13, "raman_active": true, "kinetic_energy": "Na 56%"}, {"frequency_cm-1": 146, "symmetry": "A", "relative_intensity": null, "raman_active": true, "kinetic_energy": "Na 79%"}, {"frequency_cm-1": 150, "symmetry": "B (∥ c)", "relative_intensity": 1, "raman_active": true, "kinetic_energy": "O 44%, Na 23%, F 21%"}, {"frequency_cm-1": 154, "symmetry": "B (∥ c)", "relative_intensity": 0, "raman_active": true, "kinetic_energy": "Na 32%, O 27%, Nd 24%"}, {"frequency_cm-1": 160, "symmetry": "A", "relative_intensity": null, "raman_active": true, "kinetic_energy": "Na 76%"}, {"frequency_cm-1": 165, "symmetry": "A", "relative_intensity": null, "raman_active": true, "kinetic_energy": "O 36%, Ge 26%, Nd 23%"}, {"frequency_cm-1": 165, "symmetry": "B (∥ c)", "relative_intensity": 0, "raman_active": true, "kinetic_energy": "O 43%, Ge 42%"}, {"frequency_cm-1": 171, "symmetry": "E (⊥ c)", "relative_intensity": 2, "raman_active": true, "kinetic_energy": "Na 36%, Nd 33%, O 26%"}, {"frequency_cm-1": 173, "symmetry": "A", "relative_intensity": null, "raman_active": true, "kinetic_energy": "Ge 42%, O 37%", "motion": "shifts GeO₄ groups"}, {"frequency_cm-1": 174, "symmetry": "E (⊥ c)", "relative_intensity": 7, "raman_active": true, "kinetic_energy": "Nd 31%, O 28%, Ge 18%"}, {"frequency_cm-1": 185, "symmetry": "E (⊥ c)", "relative_intensity": 3, "raman_active": true, "kinetic_energy": "Na 40%, O 34%, Ge 18%"}, {"frequency_cm-1": 190, "symmetry": "E (⊥ c)", "relative_intensity": 16, "raman_active": true, "kinetic_energy": "Na 54%, O 27%"}, {"frequency_cm-1": 193, "symmetry": "B (∥ c)", "relative_intensity": 33, "raman_active": true, "kinetic_energy": "O 49%, Na 29%"}, {"frequency_cm-1": 195, "symmetry": "B (∥ c)", "relative_intensity": 9, "raman_active": true, "kinetic_energy": "Na 43%, O 32%, Nd 18%"}, {"frequency_cm-1": 198, "symmetry": "A", "relative_intensity": null, "raman_active": true, "kinetic_energy": "Na 47%, O 31%"}, {"frequency_cm-1": 206, "symmetry": "E (⊥ c)", "relative_intensity": 14, "raman_active": true, "kinetic_energy": "Nd 35%, O 31%, Ge 18%"}, {"frequency_cm-1": 210, "symmetry": "B (∥ c)", "relative_intensity": 0, "raman_active": true, "kinetic_energy": "Nd 41%, O 28%, Na 23%"}, {"frequency_cm-1": 214, "symmetry": "A", "relative_intensity": null, "raman_active": true, "kinetic_energy": "O 68%", "motion": "turns GeO₄ groups"}, {"frequency_cm-1": 217, "symmetry": "A", "relative_intensity": null, "raman_active": true, "kinetic_energy": "Na 26%, O 26%, Ge 24%"}, {"frequency_cm-1": 238, "symmetry": "B (∥ c)", "relative_intensity": 0, "raman_active": true, "kinetic_energy": "O 39%, Nd 29%, Ge 17%"}, {"frequency_cm-1": 244, "symmetry": "E (⊥ c)", "relative_intensity": 15, "raman_active": true, "kinetic_energy": "O 64%, Ge 18%", "motion": "stretches Nd–O"}, {"frequency_cm-1": 246, "symmetry": "B (∥ c)", "relative_intensity": 12, "raman_active": true, "kinetic_energy": "F 45%, O 31%"}, {"frequency_cm-1": 265, "symmetry": "B (∥ c)", "relative_intensity": 0, "raman_active": true, "kinetic_energy": "O 74%, Ge 22%", "motion": "turns GeO₄ groups"}, {"frequency_cm-1": 266, "symmetry": "E (⊥ c)", "relative_intensity": 1, "raman_active": true, "kinetic_energy": "O 69%"}, {"frequency_cm-1": 278, "symmetry": "E (⊥ c)", "relative_intensity": 15, "raman_active": true, "kinetic_energy": "F 60%, O 32%"}, {"frequency_cm-1": 282, "symmetry": "A", "relative_intensity": null, "raman_active": true, "kinetic_energy": "O 76%", "motion": "turns GeO₄ groups"}, {"frequency_cm-1": 320, "symmetry": "B (∥ c)", "relative_intensity": 7, "raman_active": true, "kinetic_energy": "O 76%, Ge 19%", "motion": "bends GeO₄ groups"}, {"frequency_cm-1": 327, "symmetry": "A", "relative_intensity": null, "raman_active": true, "kinetic_energy": "O 96%", "motion": "bends GeO₄ groups"}, {"frequency_cm-1": 330, "symmetry": "B (∥ c)", "relative_intensity": 0, "raman_active": true, "kinetic_energy": "O 81%", "motion": "bends GeO₄ groups"}, {"frequency_cm-1": 331, "symmetry": "E (⊥ c)", "relative_intensity": 6, "raman_active": true, "kinetic_energy": "O 88%", "motion": "bends GeO₄ groups"}, {"frequency_cm-1": 347, "symmetry": "E (⊥ c)", "relative_intensity": 2, "raman_active": true, "kinetic_energy": "O 85%", "motion": "bends GeO₄ groups"}, {"frequency_cm-1": 350, "symmetry": "A", "relative_intensity": null, "raman_active": true, "kinetic_energy": "O 77%, Ge 19%", "motion": "bends GeO₄ groups"}, {"frequency_cm-1": 358, "symmetry": "B (∥ c)", "relative_intensity": 14, "raman_active": true, "kinetic_energy": "O 79%, Ge 18%", "motion": "bends GeO₄ groups"}, {"frequency_cm-1": 364, "symmetry": "E (⊥ c)", "relative_intensity": 98, "raman_active": true, "kinetic_energy": "O 78%, Ge 19%", "motion": "bends GeO₄ groups"}, {"frequency_cm-1": 365, "symmetry": "A", "relative_intensity": null, "raman_active": true, "kinetic_energy": "O 84%", "motion": "bends GeO₄ groups"}, {"frequency_cm-1": 389, "symmetry": "B (∥ c)", "relative_intensity": 13, "raman_active": true, "kinetic_energy": "O 85%", "motion": "bends GeO₄ groups"}, {"frequency_cm-1": 399, "symmetry": "A", "relative_intensity": null, "raman_active": true, "kinetic_energy": "O 88%", "motion": "bends GeO₄ groups"}, {"frequency_cm-1": 412, "symmetry": "E (⊥ c)", "relative_intensity": 19, "raman_active": true, "kinetic_energy": "O 83%, Ge 15%", "motion": "bends GeO₄ groups"}, {"frequency_cm-1": 414, "symmetry": "A", "relative_intensity": null, "raman_active": true, "kinetic_energy": "O 83%, Ge 15%", "motion": "bends GeO₄ groups"}, {"frequency_cm-1": 473, "symmetry": "B (∥ c)", "relative_intensity": 2, "raman_active": true, "kinetic_energy": "O 94%", "motion": "bends GeO₄ groups"}, {"frequency_cm-1": 484, "symmetry": "E (⊥ c)", "relative_intensity": 5, "raman_active": true, "kinetic_energy": "O 92%", "motion": "bends GeO₄ groups"}, {"frequency_cm-1": 683, "symmetry": "A", "relative_intensity": null, "raman_active": true, "kinetic_energy": "O 84%, Ge 16%", "motion": "stretches Ge–O antisymmetrically"}, {"frequency_cm-1": 694, "symmetry": "B (∥ c)", "relative_intensity": 0, "raman_active": true, "kinetic_energy": "O 83%, Ge 17%", "motion": "stretches Ge–O antisymmetrically"}, {"frequency_cm-1": 699, "symmetry": "E (⊥ c)", "relative_intensity": 67, "raman_active": true, "kinetic_energy": "O 84%, Ge 15%", "motion": "stretches Ge–O antisymmetrically"}, {"frequency_cm-1": 739, "symmetry": "B (∥ c)", "relative_intensity": 2, "raman_active": true, "kinetic_energy": "O 85%", "motion": "stretches Ge–O antisymmetrically"}, {"frequency_cm-1": 739, "symmetry": "A", "relative_intensity": null, "raman_active": true, "kinetic_energy": "O 84%, Ge 16%", "motion": "stretches Ge–O antisymmetrically"}, {"frequency_cm-1": 739, "symmetry": "E (⊥ c)", "relative_intensity": 6, "raman_active": true, "kinetic_energy": "O 84%, Ge 16%", "motion": "stretches Ge–O antisymmetrically"}, {"frequency_cm-1": 748, "symmetry": "B (∥ c)", "relative_intensity": 100, "raman_active": true, "kinetic_energy": "O 84%, Ge 16%", "motion": "stretches Ge–O antisymmetrically"}, {"frequency_cm-1": 750, "symmetry": "E (⊥ c)", "relative_intensity": 24, "raman_active": true, "kinetic_energy": "O 84%, Ge 16%", "motion": "stretches Ge–O antisymmetrically"}, {"frequency_cm-1": 760, "symmetry": "A", "relative_intensity": null, "raman_active": true, "kinetic_energy": "O 85%", "motion": "stretches Ge–O"}, {"frequency_cm-1": 799, "symmetry": "E (⊥ c)", "relative_intensity": 26, "raman_active": true, "kinetic_energy": "O 96%", "motion": "stretches Ge–O"}, {"frequency_cm-1": 800, "symmetry": "A", "relative_intensity": null, "raman_active": true, "kinetic_energy": "O 94%", "motion": "stretches Ge–O"}, {"frequency_cm-1": 810, "symmetry": "B (∥ c)", "relative_intensity": 1, "raman_active": true, "kinetic_energy": "O 94%", "motion": "stretches Ge–O"}]}, "structure": {"cell": {"a": 12.043, "c": 5.692}, "sites": [["Na", "2a", 0, 0, 0], ["Na", "8g", 0.0873, 0.3953, 0.4749], ["Nd", "8g", 0.1156, 0.8182, 0.4741], ["Ge", "8g", 0.1026, 0.2479, 0.9894], ["O", "8g", 0.0345, 0.2167, 0.7249], ["O", "8g", 0.0463, 0.1731, 0.2234], ["O", "8g", 0.1071, 0.3912, 0.0412], ["O", "8g", 0.2044, 0.7603, 0.078], ["F", "2b", 0, 0, 0.5]], "relaxed_in": "r²SCAN", "starting_structure": "a calculated one from the Materials Project"}, "ground_state": {"method": "r²SCAN", "program": "our DFT code", "energy_above_hull_meV_per_atom": 4, "magnetic_order_without_4f_moments": "none"}, "notes_on_the_results": {"notes": ["The second strongest line, at 364 cm⁻¹, is 98% as strong as the strongest, so a small error could make them change places.", "The Born charges, as means over directions and each element's atoms, are 1.14 for Na, 3.84 for Nd, 2.98 for Ge, −1.97 for O and −1.49 for F. A line's dipole needn't follow from the mean Born charges, since their principal values run from 2.32 to 3.47 for Ge, from −3.14 to −1.17 for O and from −1.75 to −0.97 for F."]}, "run_times": {"this_property": ["Our DFT code, r²SCAN DFPT Γ-point phonons, permittivity and Born charges with their ground state (30 atoms, 24 k-points, 24-point k-mesh for the field's response in a reduced basis): 31 min on 16 vCPUs (Intel Xeon)."]}}